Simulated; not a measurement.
{"formula": "HfTi4In3", "space_group": "P4/mmm", "property": "plasma frequency and Fermi velocity", "method": {"name": "r²SCAN", "program": "The DFT code and BoltzTraP2 26.3.1", "known_error": "In our tests on 28 metals, its plasma frequencies missed the measured ones by 13% in the median and were mostly too high, most of all in the magnets Fe and FeSn, at 1.7 and 2.6 times the measured."}, "notes": ["BoltzTraP2 interpolated the bands from 941 irreducible k-points. The sums over the Fermi surface are at 300 K, without spin–orbit coupling, averaged over magnetic domains. The plasma frequency is Drude's, unscreened. All electrons are taken to have one mean free path λ, which isn't calculated. Correlations that make electrons heavier are left out.", "These are the figures of the magnetic order that is given, and can change much with that order.", "The remaining notes are on the crystal's structure and ground state.", "r²SCAN can give a metal moments that are too large, or that the real one lacks, and can choose the wrong order."], "structure": {"cell": {"a": 4.205, "c": 8.778}, "sites": [["Hf", "1a", 0, 0, 0], ["Ti", "4i", 0, 0.5, 0.2493], ["In", "1b", 0, 0, 0.5], ["In", "1c", 0.5, 0.5, 0], ["In", "1d", 0.5, 0.5, 0.5]], "relaxed_in": "r²SCAN", "starting_structure": "a calculated one from the Alexandria database"}, "values": {"plasma_frequency_eV": 2.01, "rms_fermi_velocity_1e5_m_per_s": 2.18, "resistivity_times_mean_free_path_1e-16_ohm_m2": 28.6, "lowest_plasma_frequency_eV": 1.53, "highest_plasma_frequency_eV": 2.2, "resistivity_times_mean_free_path_along_best_axis_1e-16_ohm_m2": 24.2, "resistivity_times_mean_free_path_along_worst_axis_1e-16_ohm_m2": 45.5}, "ground_state": {"method": "r²SCAN", "program": "dft", "energy_above_hull_meV_per_atom": 25, "magnetic_order": "antiferromagnetic"}, "notes_on_the_results": {"notes": ["The plasma frequency is 2.20 eV in the ab plane and 1.53 along c, with a root mean square of 2.01. On their own k-mesh, these sums have 0.63 states per eV and atom at the Fermi level.", "The resistivity times λ is 24.2 × 10⁻¹⁶ Ω m² in the ab plane and 45.5 along c, with a harmonic mean of 28.6."]}, "run_times": {"this_property": ["r²SCAN single point with band energies, 8 runs (16 atoms, 288 k-points, spin-polarised): from 48 s (bands at 48 k-points) to 1.7 min (bands at 320 k-points) on 16 vCPUs (AMD EPYC), summing to 11 min.", "BoltzTraP2, band interpolation and Boltzmann transport, 4 runs (16 atoms, 22 bands): from 4 s (48 irreducible k-points) to 9 s (941 irreducible k-points) on 4 vCPUs (AMD EPYC), summing to 23 s.", "Together these used 3.0 vCPU-hours."]}}